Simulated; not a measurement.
{"formula": "ZrHg3", "space_group": "Pm-3m", "property": "electron–phonon coupling and superconductivity", "method": {"name": "Harmonic phonons and their coupling to the electrons by linear response in r²SCAN, without spin–orbit coupling, and then the isotropic Eliashberg equations, with an assumed μ* of 0.13, the conventional value (arXiv:cond-mat/9604124), which we take at the phonons' root mean square energy", "program": "dft", "known_error": "In our tests on 39 superconductors it gave 0.3 to 5.5 times the measured transition temperature, and typically 1.3 times, on 20 its λ was typically 1.5 times the value inferred from experiment, and a few metals that hardly superconduct, or don't, got transitions of up to 12 K."}, "notes": ["The mesh of phonons stands for a supercell 13 Å wide. The electrons' smearing of 0.4 eV, with which the phonons were calculated, can hide a weak charge-density wave. For the sums over the Fermi surface, the phonons and their coupling were interpolated onto a much denser mesh.", "Spin–orbit coupling is left out, which may matter with Hg.", "Our own script gets the gap at 0 K, which is Δ and not 2Δ, from the isotropic transition by Mitrović's fit, the coherence length from that gap, and the penetration depth from λ and the plasma energy, as means over directions for a crystal without defects."], "caution": "The crystal's structure or ground state is in some doubt; see the notes after the results.", "structure": {"cell": {"a": 4.409}, "sites": [["Zr", "1a", 0, 0, 0], ["Hg", "3c", 0, 0.5, 0.5]], "relaxed_in": "r²SCAN", "starting_structure": "a measured one from the Crystallography Open Database"}, "values": {"electron_phonon_coupling_lambda": 0.63, "lambda_by_the_element_that_moves": {"Zr": 0.16, "Hg": 0.47}, "three_lowest_branches_share_of_lambda_percent": 30, "most_strongly_coupled_share_of_the_zone_that_gives_half_of_lambda_percent": 42, "superconducting_temperature_K": 1.6, "superconducting_temperature_at_other_mu_star_K": {"0.10": 2.3, "0.16": 1.1}, "superconducting_temperature_anisotropic_K": 1.9, "superconducting_temperature_by_mcmillans_formula_K": 1.8, "superconducting_temperature_by_allen_and_dynes_formula_K": 1.9, "superconducting_gap_meV": 0.25, "gap_spread_percent": 50, "london_penetration_depth_nm": 54, "coherence_length_nm": 240, "sommerfeld_coefficient_with_phonon_enhancement_mJ_per_K2_per_mol_of_formula_units": 13, "states_of_both_spins_at_fermi_level_per_eV_per_atom": 0.82, "plasma_energy_eV": 4.7, "root_mean_square_fermi_speed_1e6_m_per_s": 0.47, "coupling_weighted_logarithmic_mean_phonon_energy_meV": 8.0, "coupling_weighted_root_mean_square_phonon_energy_meV": 10, "lambda_times_mean_square_phonon_energy_meV2": 65, "phonon_energy_below_which_half_of_lambda_lies_meV": 7.6, "highest_phonon_energy_meV": 19}, "measured": ["Measured: superconducting temperature 3.28 K."], "ground_state": {"method": "r²SCAN", "program": "dft", "energy_above_hull_meV_per_atom": 6, "magnetic_order": "none"}, "notes_on_the_results": {"notes": ["The anisotropic transition temperature is from equations that let the gap vary over the Fermi surface, and follow the density of states away from the Fermi level. At a quarter of that temperature, the middle 90% of the states at the Fermi level have gaps of 0.21 to 0.35 meV, a spread of 50% of their mean.", "With an eighth of the points on the mesh for the Fermi surface, λ comes out within 1%, and the transition within 0.1 K. The full mesh's density of states is within 3% of the converged one. The phonons' own mesh wasn't refined. The phonons were calculated directly at none of the wavevectors that would double the primitive cell, so an instability there could be missed.", "The remaining notes are on the crystal's structure and ground state.", "Learned potentials relaxed some other structures of this formula and put them higher, and DFT didn't calculate them, so one may still be lower."]}, "run_times": {"this_property": ["r²SCAN single point (4 atoms, 5×5×5 k-mesh): 5 s on 4 vCPUs (AMD EPYC).", "r²SCAN relaxation, 2 runs (4 atoms, 2 steps): 7 s (500 k-points) and 16 s (2,916 k-points) on 4 vCPUs (AMD EPYC).", "r²SCAN DFPT electron–phonon coupling with its ground state, Boltzmann resistivity and Eliashberg equations (4 atoms, 9×9×9 k-mesh, 3×3×3 q-mesh, 22×22×22 fine k- and q-mesh): 3.4 min on 16 vCPUs (AMD EPYC).", "Together these used 55 vCPU-minutes."]}}